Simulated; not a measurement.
{"material": "amorphous SiO₂/largely crystalline HfO₂ with an oxide layer of 75% P and 25% Sr", "family": "dipole layers between amorphous silica and largely crystalline hafnia", "design": {"dopant": "Sr", "codopant": "P", "share": 75}, "added_cations_1e14_per_cm2": {"P": 5.44, "Sr": 1.81}, "method": "Learned potentials made this structure. NEP89 quenched the two films, and PET-MAD relaxed them, and then, with every mass set to 25 u, melted the middle of the stack at 5000 K, held it at 3200 K for 4.5 ps, cooled it to 1400 K in 9 ps and then to 100 K, and relaxed it. r²SCAN at 500 eV (PAW, Γ point, dipole correction) then relaxed it for up to 12 steps, towards 0.12 eV/Å. Atoms tagged 0 stayed where the potentials put them, and those tagged 2 moved as one body. The undoped stacks' and crystalline oxides' values were calculated beforehand in the DFT code, with the same PAW files. A threshold shift is the vacuum step of a blank, which is the same stack with a layer of HfO₂, less this stack's. In trials with P alone, no chain of bonds joined the silica to the hafnia in 3 of 16 cells. The shift of such a cell is that of two separate faces with the oxide between them, and not of a bonded gate stack.", "check_against_measurements": "This method missed its check: for six elements, differences between mean shifts were 0.32 V off, where 0.25 was allowed and predicting no change gives 0.44. That supports a large change's direction, and not its size. The other quantities are unchecked. No measured shift was compared for P. Measured with Sr alone, in other stacks: the most negative of five caps of unknown dose (Kirsch et al., Applied Physics Letters, 2008), whose shifts were 0.25 to 0.6 V in size (Sivasubramani et al., VLSI Symposium 2007).", "limits": "There is no silicon channel, gate metal or fixed charge, and the layer was put at the interface by hand. The potentials have no explicit long-range electrostatics. PET-MAD's energies favour large dipoles more than r²SCAN's do, so it probably exaggerates differences between layers. The slab's free faces can set its gap. The melt's height is fixed by an assumed volume for each oxide, which the added thickness mostly repeats.", "note": "This is one small glass. Its step scatters from glass to glass by 0.6 to 1.2 V, depending on the layer, so only the mean of many is a prediction. A state's shares are as the DFT code divides it among the atoms, and another division would give other shares.", "zero_of_the_shifts": "The blank only adds HfO₂ to HfO₂, which should shift nothing, yet its vacuum step lies 0.26 ± 0.05 V from that of the stack with no layer, for an unknown cause. So the zero of these shifts is unsure by about that much, and those from the blank were mostly more negative than the measured ones.", "threshold_shift_of_all_cells_V": {"mean": -0.526, "standard_error": 0.096, "cells": 126, "mean_from_the_stack_with_no_layer": -0.262}, "r2SCAN": {"vacuum_step_hafnia_less_silica_eV": -1.785, "slab_gap_eV": 3.322, "highest_filled_state_shares": {"Si": 0.0, "O": 0.95, "Hf": 0.01, "P": 0.02, "Sr": 0.02}, "lowest_empty_state_shares": {"Si": 0.0, "O": 0.39, "Hf": 0.61, "P": 0.0, "Sr": 0.0}, "threshold_shift_V": 0.518, "largest_force_left_eV_per_angstrom": 0.082, "dopants": {"P": {"effective_coordination_number": 3.84, "oxygen_bond_angstrom": 1.539, "share_of_its_oxygens_on_Si": 0.17, "share_of_its_oxygens_on_Hf": 0.58}, "Sr": {"effective_coordination_number": 4.84, "oxygen_bond_angstrom": 2.52, "share_of_its_oxygens_on_Si": 0.0, "share_of_its_oxygens_on_Hf": 0.67}}, "Si_O_Si_bridges": 46, "oxygens_on_one_Si": 4, "O_O_bonds": 0}, "structure_from_the_learned_potentials": {"cell_angstrom": [10.5, 10.5, 30.0], "elements": "Si O Si O O O O O O Si O O Si O O O Si O O O Si O O O Si O O O O O Si O Si Si Si Si Si Si O O O O O Si Si O O O Si O O Si O Si Si O O Si O Si O O O O Si O O O O O Si O O O O Hf O O O O Hf O O Hf O Hf Hf O O O O O Hf O Hf O Hf O Hf Hf Hf O Hf O Hf O Hf O Hf O O Hf O O Hf O Hf O O O O O O Hf Hf Hf Hf O O O O Hf O O O O O O O O O Hf O O P O O Sr O O O O O P O O Sr P O P P O O O O O P O O", "tags": "1101011001111011100000001111101011110001110010010010100110011011100100011222211212221212111121121112121222112221121122111211122112222222111122121111111111111111111111111", "positions_angstrom": [[10.302, 1.297, 12.865], [0.287, 0.792, 14.361], [9.562, 9.841, 6.488], [10.217, 8.025, 11.882], [8.583, 8.67, 5.879], [1.02, 2.79, 15.77], [3.078, 2.123, 11.689], [3.155, 3.699, 8.043], [9.185, 4.072, 5.783], [3.298, 5.496, 11.481], [2.803, 0.43, 9.779], [0.682, 2.54, 12.406], [7.853, 8.304, 9.626], [2.905, 9.26, 7.775], [3.65, 8.464, 10.167], [5.872, 3.501, 9.981], [2.595, 9.385, 9.342], [1.441, 1.63, 7.478], [7.373, 2.01, 5.962], [2.531, 6.176, 7.493], [7.741, 3.559, 6.414], [5.068, 5.57, 7.772], [2.299, 7.861, 5.552], [6.284, 1.317, 8.234], [3.421, 0.616, 11.266], [1.336, 2.934, 9.8], [9.072, 9.353, 9.879], [4.558, 4.643, 12.018], [7.222, 10.484, 12.288], [8.574, 0.166, 7.504], [6.005, 9.704, 11.586], [7.752, 3.458, 8.069], [3.64, 8.416, 11.811], [6.918, 2.538, 9.158], [5.868, 3.849, 11.587], [7.503, 1.557, 11.968], [7.122, 0.737, 6.977], [2.515, 6.272, 5.875], [0.587, 4.054, 7.498], [2.867, 9.838, 12.186], [6.256, 2.508, 12.406], [3.491, 5.648, 9.876], [2.121, 0.061, 5.574], [1.067, 1.28, 5.909], [9.066, 6.919, 11.817], [4.037, 5.784, 5.398], [10.129, 0.573, 5.575], [1.108, 8.993, 9.856], [3.575, 5.255, 8.327], [0.416, 9.106, 6.999], [8.826, 1.909, 12.785], [7.108, 8.424, 6.578], [9.391, 5.414, 12.449], [5.492, 5.781, 6.212], [1.964, 9.177, 6.449], [6.548, 8.887, 10.327], [5.017, 0.415, 11.136], [1.657, 3.068, 8.215], [7.347, 8.009, 8.138], [1.765, 3.054, 11.365], [8.394, 6.933, 10.341], [6.373, 9.893, 6.419], [3.104, 6.947, 12.19], [1.99, 4.604, 11.721], [10.375, 9.294, 10.844], [0.985, 2.749, 5.2], [1.237, 5.369, 5.327], [7.777, 1.843, 10.364], [6.233, 7.219, 5.946], [6.572, 4.59, 5.886], [0.334, 4.105, 5.897], [7.838, 7.029, 12.963], [3.433, 5.154, 14.82], [2.323, 8.176, 22.979], [0.56, 3.243, 24.794], [4.072, 7.062, 23.266], [5.818, 5.656, 22.78], [0.51, 2.109, 21.177], [0.622, 7.321, 21.109], [7.576, 0.436, 24.731], [5.749, 9.572, 20.965], [4.068, 3.247, 24.793], [0.567, 0.434, 24.737], [4.066, 1.812, 23.268], [9.432, 2.351, 19.166], [0.572, 7.06, 23.273], [9.242, 3.442, 20.863], [7.564, 3.246, 24.79], [2.358, 10.381, 19.331], [8.052, 6.89, 20.717], [2.686, 5.231, 19.971], [6.483, 9.39, 18.982], [9.314, 4.395, 24.368], [7.362, 4.524, 20.747], [5.764, 2.986, 20.486], [2.31, 0.399, 22.783], [9.438, 8.586, 20.509], [0.033, 5.061, 17.788], [7.633, 0.77, 19.369], [2.314, 4.394, 24.368], [4.091, 6.187, 18.723], [5.816, 2.927, 22.973], [10.452, 3.199, 17.452], [4.065, 5.686, 24.734], [0.562, 1.809, 23.265], [4.078, 8.495, 24.794], [6.248, 3.956, 17.348], [3.887, 2.613, 21.138], [5.817, 4.396, 24.362], [7.572, 8.495, 24.792], [5.823, 8.179, 22.971], [0.799, 6.215, 19.226], [6.754, 2.562, 18.751], [9.315, 5.655, 22.787], [2.13, 3.498, 20.626], [7.467, 5.486, 18.502], [9.325, 9.648, 24.363], [9.326, 8.177, 22.979], [2.385, 7.506, 19.073], [0.254, 4.633, 20.511], [7.71, 9.62, 21.084], [0.577, 8.492, 24.8], [5.003, 4.21, 19.052], [2.224, 8.786, 20.586], [0.592, 0.791, 19.507], [7.567, 1.811, 23.261], [5.825, 9.644, 24.363], [5.568, 0.886, 20.169], [9.382, 10.196, 19.147], [5.82, 0.403, 22.78], [7.563, 5.688, 24.74], [7.572, 7.062, 23.267], [4.069, 0.436, 24.736], [2.313, 2.923, 22.982], [9.321, 0.402, 22.776], [2.308, 5.651, 22.784], [1.612, 2.598, 18.859], [0.286, 0.802, 16.964], [4.094, 8.469, 21.196], [7.8, 0.676, 17.395], [0.566, 5.684, 24.744], [2.324, 9.645, 24.368], [0.501, 9.837, 20.977], [9.314, 2.93, 22.974], [7.146, 5.901, 19.935], [7.04, 8.181, 16.883], [10.488, 0.093, 11.787], [9.134, 9.208, 16.701], [7.077, 4.884, 11.955], [8.239, 0.753, 15.061], [5.304, 10.045, 16.832], [7.66, 2.03, 21.16], [2.443, 0.658, 15.632], [7.766, 1.629, 16.154], [5.125, 5.644, 16.807], [5.133, 8.627, 12.427], [3.828, 1.181, 17.507], [7.921, 5.428, 13.155], [4.277, 3.448, 16.588], [5.885, 8.869, 17.554], [3.788, 4.892, 16.208], [9.989, 7.692, 18.804], [2.794, 5.387, 17.31], [5.736, 6.459, 20.088], [4.746, 7.96, 18.047], [8.643, 2.902, 16.566], [1.081, 1.242, 15.658], [6.393, 2.316, 16.069], [7.687, 4.862, 14.475]]}, "structure_after_r2SCAN": {"cell_angstrom": [10.5, 10.5, 30.0], "elements": "Si O Si O O O O O O Si O O Si O O O Si O O O Si O O O Si O O O O O Si O Si Si Si Si Si Si O O O O O Si Si O O O Si O O Si O Si Si O O Si O Si O O O O Si O O O O O Si O O O O Hf O O O O Hf O O Hf O Hf Hf O O O O O Hf O Hf O Hf O Hf Hf Hf O Hf O Hf O Hf O Hf O O Hf O O Hf O Hf O O O O O O Hf Hf Hf Hf O O O O Hf O O O O O O O O O Hf O O P O O Sr O O O O O P O O Sr P O P P O O O O O P O O", "tags": "1101011001111011100000001111101011110001110010010010100110011011100100011222211212221212111121121112121222112221121122111211122112222222111122121111111111111111111111111", "positions_angstrom": [[10.304, 1.297, 12.749], [0.029, 0.632, 14.244], [9.562, 9.841, 6.488], [10.287, 8.045, 11.823], [8.583, 8.67, 5.879], [0.695, 2.643, 15.612], [3.218, 2.185, 11.6], [3.155, 3.699, 8.043], [9.185, 4.072, 5.783], [3.328, 5.531, 11.489], [2.874, 0.458, 9.745], [0.855, 2.453, 12.455], [7.911, 8.27, 9.6], [2.905, 9.26, 7.775], [3.728, 8.503, 10.163], [5.855, 3.503, 9.956], [2.66, 9.407, 9.34], [1.441, 1.63, 7.478], [7.373, 2.01, 5.962], [2.531, 6.176, 7.493], [7.741, 3.559, 6.414], [5.068, 5.57, 7.772], [2.299, 7.861, 5.552], [6.284, 1.317, 8.234], [3.523, 0.658, 11.215], [1.346, 2.936, 9.809], [9.122, 9.332, 9.795], [4.633, 4.726, 12.005], [7.315, 10.507, 12.218], [8.574, 0.166, 7.504], [6.082, 9.703, 11.574], [7.752, 3.458, 8.069], [3.698, 8.464, 11.809], [6.907, 2.544, 9.141], [5.898, 3.872, 11.554], [7.531, 1.594, 11.922], [7.122, 0.737, 6.977], [2.515, 6.272, 5.875], [0.587, 4.054, 7.498], [2.94, 9.906, 12.153], [6.279, 2.531, 12.38], [3.492, 5.66, 9.873], [2.121, 0.061, 5.574], [1.067, 1.28, 5.909], [9.182, 6.9, 11.721], [4.037, 5.784, 5.398], [10.129, 0.573, 5.575], [1.175, 8.998, 9.822], [3.575, 5.255, 8.327], [0.416, 9.106, 6.999], [8.89, 2.033, 12.643], [7.108, 8.424, 6.578], [9.492, 5.389, 12.331], [5.492, 5.781, 6.212], [1.964, 9.177, 6.449], [6.633, 8.795, 10.385], [5.112, 0.409, 11.07], [1.657, 3.068, 8.215], [7.347, 8.009, 8.138], [1.846, 3.057, 11.358], [8.517, 6.896, 10.247], [6.373, 9.893, 6.419], [3.134, 6.999, 12.166], [2.036, 4.609, 11.719], [10.418, 9.301, 10.762], [0.985, 2.749, 5.2], [1.237, 5.369, 5.327], [7.788, 1.861, 10.32], [6.233, 7.219, 5.946], [6.572, 4.59, 5.886], [0.334, 4.105, 5.897], [7.95, 7.013, 12.865], [3.077, 5.092, 14.426], [1.74, 8.08, 22.638], [-0.023, 3.147, 24.453], [3.489, 6.966, 22.924], [5.235, 5.56, 22.439], [-0.066, 2.053, 20.852], [0.044, 7.262, 20.796], [6.994, 0.34, 24.39], [5.174, 9.484, 20.613], [3.485, 3.151, 24.451], [-0.016, 0.338, 24.396], [3.483, 1.715, 22.926], [8.905, 2.319, 18.83], [-0.011, 6.964, 22.931], [8.687, 3.351, 20.528], [6.981, 3.149, 24.449], [1.842, 10.338, 19.083], [7.48, 6.816, 20.441], [2.12, 5.168, 19.591], [5.953, 9.317, 18.646], [8.732, 4.299, 24.026], [6.78, 4.459, 20.435], [5.202, 2.937, 20.153], [1.728, 0.303, 22.441], [8.852, 8.547, 20.213], [-0.443, 5.041, 17.452], [7.052, 0.701, 19.004], [1.731, 4.298, 24.026], [3.528, 6.142, 18.359], [5.233, 2.831, 22.631], [10.024, 3.178, 17.178], [3.482, 5.59, 24.392], [-0.021, 1.713, 22.924], [3.496, 8.398, 24.453], [5.786, 3.926, 17.021], [3.324, 2.583, 20.805], [5.234, 4.3, 24.02], [6.989, 8.399, 24.451], [5.24, 8.083, 22.629], [0.208, 6.19, 18.93], [6.172, 2.485, 18.404], [8.732, 5.559, 22.445], [1.556, 3.476, 20.34], [6.974, 5.427, 18.209], [8.742, 9.551, 24.022], [8.743, 8.081, 22.637], [1.804, 7.458, 18.739], [-0.326, 4.584, 20.196], [7.11, 9.523, 20.793], [-0.006, 8.396, 24.458], [4.473, 4.171, 18.725], [1.662, 8.724, 20.273], [0.048, 0.714, 19.172], [6.985, 1.715, 22.92], [5.242, 9.548, 24.021], [4.989, 0.819, 19.832], [8.796, 10.151, 18.871], [5.237, 0.306, 22.439], [6.98, 5.592, 24.398], [6.989, 6.966, 22.925], [3.486, 0.34, 24.394], [1.73, 2.827, 22.641], [8.738, 0.306, 22.434], [1.726, 5.555, 22.443], [1.101, 2.547, 18.589], [-0.163, 0.696, 16.817], [3.526, 8.362, 20.868], [7.307, 0.646, 17.037], [-0.017, 5.588, 24.403], [1.741, 9.549, 24.026], [-0.064, 9.774, 20.646], [8.731, 2.833, 22.632], [6.591, 5.839, 19.628], [6.444, 8.187, 16.489], [10.494, 0.134, 11.644], [8.575, 9.141, 16.312], [7.166, 4.863, 11.866], [7.833, 0.759, 14.721], [4.74, 10.08, 16.574], [7.093, 1.959, 20.809], [2.08, 0.484, 15.648], [7.354, 1.626, 15.816], [4.682, 5.602, 16.462], [5.182, 8.674, 12.447], [3.398, 1.247, 17.452], [8.03, 5.411, 13.042], [3.849, 3.402, 16.232], [5.31, 8.856, 17.21], [3.377, 4.842, 15.828], [9.378, 7.64, 18.51], [2.339, 5.334, 16.886], [5.187, 6.419, 19.727], [4.179, 7.928, 17.693], [8.263, 2.839, 16.263], [0.741, 1.093, 15.572], [6.011, 2.356, 15.688], [7.819, 4.868, 14.375]]}, "run_times": ["melt and quench of 2 cells with the learned potential PET-MAD, 64 runs (169 atoms): 3,320 to 8,867 s each on 4 vCPUs (AMD EPYC).", "r²SCAN relaxation, 127 runs (169 atoms): 142 to 1,340 s each on 16 vCPUs (AMD EPYC, Intel Xeon).", "HSE06 single point, 4 runs (169 atoms): 420 to 1,516 s each on 16 vCPUs (AMD EPYC, Intel Xeon)."]}